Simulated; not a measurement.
{"formula": "TlFe2Se2", "space_group": "Cmcm", "property": "refractive index and optical absorption", "method": {"name": "r²SCAN by independent particles, moved to HSE06's gap, without excitons, local fields, phonons or spin–orbit coupling", "program": "dft", "known_error": "We have no test on magnets, and in our tests on 54 other crystals with direct gaps over 1.2 eV, it missed the refractive index measured below the gap by 3% on average."}, "notes": ["Spin–orbit coupling, which is left out, may change the gap and this spectrum.", "HSE06 can open a false gap in a magnetic chalcogenide, pnictide or intermetallic compound of V, Cr, Fe, Co or Ni that is really a metal, or make a real gap far too wide: in one of our tests three times the measured one.", "The onsets share the error of HSE06's gap. In our tests on 44 magnetic insulators of 3d metals, HSE06 missed the measured gap, mostly an edge of absorption, by 0.7 eV on average, and was usually too wide.", "The remaining notes are on the crystal's structure and ground state.", "The ground state's band edges weren't searched for again with spin–orbit coupling, so its gap with that may be too wide. The ground state's two gaps alone don't show whether spin–orbit coupling has inverted the bands.", "In square sheets of Fe in tetrahedra, r²SCAN gives moments that are too large, and often a gap. Real crystals with such sheets are mostly metals, with smaller moments or, as in FeSe and LiFeAs, no magnetic order.", "r²SCAN can choose the wrong magnetic order, or give one to a crystal that really has none.", "r²SCAN puts the magnetic metals Cr, Fe and Co too low in energy beside many of their compounds, so this crystal's energy above the hull may be too high."], "caution": "Some of these results are doubtful; see the notes after them.", "values": {"refractive_index_at_long_wavelengths": 3.49, "electronic_permittivity": 12.2, "refractive_index_at_589_nm": 3.82, "refractive_index_at_589_nm_by_polarisation": {"along a": 4.47, "along b": 3.75, "along c": 3.23}, "birefringence_at_long_wavelengths": 0.684, "birefringence_at_589_nm": 1.245, "abbe_number": null, "onset_of_direct_absorption_at_1_per_μm_eV": 1.04, "onset_above_band_gap_eV": 0.04, "onset_of_direct_absorption_at_10_per_μm_eV": 1.33, "direct_absorption_at_589_nm_per_μm": 19, "efficiency_of_an_ideal_solar_cell_0.5_μm_thick_by_direct_absorption_percent": 30.2}, "structure": {"cell": {"a": 5.534, "b": 14.499, "c": 5.436}, "sites": [["Tl", "4c", 0, 0.2464, 0.25], ["Fe", "8e", 0.2264, 0, 0], ["Se", "4c", 0, 0.5989, 0.25], ["Se", "4c", 0, 0.8839, 0.25]], "relaxed_in": "r²SCAN", "starting_structure": "a calculated one from the Materials Project"}, "ground_state": {"method": "r²SCAN", "program": "dft", "energy_above_hull_meV_per_atom": 26, "magnetic_order": "antiferromagnetic", "kind_of_order_is_decided_in_this_method": false}, "notes_on_the_results": {"notes": ["Every transition is moved up by 0.77 eV, which makes the least direct gap 1.04 eV, as in HSE06. The band gap in HSE06 is 1.01 eV, and without phonons nothing is absorbed between the two.", "The transition across r²SCAN's least direct gap is weak: its Kane energy 2|p|²/m is 0.02 eV, as a mean over polarisations (0.05 along a, 0.01 along b and 0.00 along c). No transition at that point up to 3.0 eV higher has a mean Kane energy of 1 eV.", "The polarisations' onsets lie close together: their spread, from where one reaches 1 per μm to where all do, is 0.06 eV.", "Up to 8 eV, the mean ε₂, smoothed, has peaks of 9.1 at 1.5 eV, 11 at 3.3 eV and 8.7 at 6.0 eV.", "Light of 589 nm lies above the direct gap, so the index there is the real part of a complex one, which we haven't tested and which can change fast with the wavelength. The mean index doesn't rise from 656 nm to 486, where it is 3.75 and 3.73, so it has no Abbe number.", "Sunlight (AM1.5G) offers 47.8 mA/cm² above the band gap of 1.01 eV, of which a film 500 nm thick on a mirror, with no reflection at its front, absorbs 45.7. With only the radiative loss of a perfect absorber with that gap, a film's efficiency would be 30.2%. That is as uncertain as the absorption near the edge.", "The shift exceeds the gap that it corrects, so the strength of the absorption near the edge is uncertain. Where that absorption is strong, the index is uncertain too, even at long wavelengths. In a magnet one shift for all transitions is crude, and those within an ion's own shell, which colour many such crystals, are missing. With Tl, spin–orbit coupling could lower the edge by anything from almost nothing to about 1.2 eV, depending on which states form it. If p, d or f levels of Tl form a band edge, spin–orbit coupling mixes them, which can brighten a weak or forbidden transition, though not one that parity forbids.", "The order of its spins splits polarisations that the given structure makes alike, so the spread of the onsets is unsure, and the birefringence may owe something to that order.", "The remaining notes are on the crystal's structure and ground state.", "The crystal's relaxation began in space group I4/mmm with 5 atoms in the primitive cell, and didn't keep that symmetry.", "The magnetic order is undecided, since the states that were compared may fill their orbitals differently."]}, "run_times": {"this_property": ["HSE06 single point with band energies (20 atoms, 18 k-points, bands at 10 k-points, spin-polarised): 2.3 min on 16 vCPUs (AMD EPYC).", "r²SCAN single point with independent-particle optics, 2 runs (20 atoms, 96 k-points, spin-polarised): 1.9 min (1 k-point for the optics, 65 empty bands) and 2.0 h (122 empty bands) on 16 vCPUs (AMD EPYC).", "Together these used 32 vCPU-hours."]}}